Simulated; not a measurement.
{"formula": "V2GeC", "space_group": "P6_3/mmc", "property": "relaxed structure and ground state", "method": {"name": "rev-vdW-DF2", "program": "VASP 6.6.1", "in_general": "The crystal is relaxed with density functional theory in VASP, a plane-wave PAW code, using rev-vdW-DF2, a nonlocal van der Waals functional, with spin. DFT starts from a learned potential's guess (PET-MAD or PET-OMat) where that lies near the starting structure, and from the starting structure too where the guess goes far. A few collinear magnetic orders are tried wherever a moment survives, and the relaxation keeps the starting symmetry unless such an order lowers it. All this is at 0 K, for perfectly ordered crystals, without zero-point energy, spin–orbit coupling or a Hubbard U. VASP gives the energies, forces and stresses, and our own optimiser moves the atoms and the cell, with the stress corrected for the finite cutoff."}, "values": {"volume_Å3_per_atom": 11.76, "density_g_per_cm3": 6.58, "formation_energy_eV_per_atom": -0.538, "band_gap_eV": 0.0, "magnetic_order": "none"}, "structure": {"cell": {"a": 2.996, "c": 12.103}, "sites": [["V", "4f", "1/3", "2/3", 0.5882], ["Ge", "2c", "1/3", "2/3", 0.25], ["C", "2a", 0, 0, 0]], "relaxed_in": "rev-vdW-DF2", "starting_structure": "a calculated one from the Materials Project", "before_relaxation": {"space_group": "P6_3/mmc", "cell": {"a": 3.005, "c": 12.024}, "sites": [["V", "4f", "1/3", "2/3", 0.5892], ["Ge", "2c", "1/3", "2/3", 0.25], ["C", "2a", 0, 0, 0]]}}, "notes_on_the_results": {"notes": ["Relaxed V₂GeC: space group P6_3/mmc, 8 atoms in the primitive cell, 11.76 Å³ per atom, 6.58 g/cm³", "Neighbours: V has 3 C at 2.03 Å, 3 Ge at 2.61 Å and 9 V (3 at 2.75 and 6 at 3.00 Å). Ge has 6 V at 2.61 Å and 6 Ge at 3.00 Å [distorted anticuboctahedron]. C has 6 V at 2.03 Å [CV₆ octahedron, angles 85 to 95°].", "Formation energy: −0.538 eV per atom, from bcc V (space group Im-3m), Ge (space group Fd-3m) and graphite (space group P6_3/mmc).", "Magnetism: no moments. No lower state came from starting with parallel or opposed spins.", "Band gap (rev-vdW-DF2): none, so it is a metal. The density of states at the Fermi level, averaged over about 0.1 eV, is 0.67 per eV per atom."]}, "run_times": {"this_calculation": ["VASP, rev-vdW-DF2 single point, 10 runs (8 atoms): from 39 s (363 k-points, light settings) to 71 s (363 k-points, spin-polarised, light settings) on 16 vCPUs, summing to 9.1 min.", "VASP, rev-vdW-DF2 single point, 2 runs (16 atoms, 162 k-points, spin-polarised, light settings): 3.9 to 4.8 min each on 32 vCPUs (Intel Xeon).", "The learned potential PET-OMat, finite-difference Hessian to precondition DFT's relaxation, 2 runs (8 atoms): 10 to 11 s each on 4 vCPUs (Intel Xeon).", "VASP, rev-vdW-DF2 relaxation, 2 runs (8 atoms): 2.6 min (300 k-points, 4 steps) and 2.8 min (676 k-points, 3 steps) on 16 vCPUs (AMD EPYC).", "VASP, rev-vdW-DF2 single point with band energies (8 atoms, 676 k-points, bands at 124 k-points): 3.2 min on 16 vCPUs (AMD EPYC).", "Together these used 9.4 vCPU-hours."]}}